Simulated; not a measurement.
{"formula": "Na2ThGeS4", "space_group": "P2/m", "property": "relaxed structure and formation energy", "method": {"name": "r²SCAN", "program": "our DFT code", "known_error": "On compounds other than oxides and halides in our tests, it missed measured formation enthalpies by 0.06 eV per atom and volumes by 1.6% on average. Its competing phases and elements may have used any of our builds. Put on one zero, their energies agreed within 0.13 meV per atom in nine of ten, but about one magnetic run in fifty ended in another state."}, "notes": ["A learned potential took the relaxation's first steps, and DFT finished it. No distortion of lower symmetry was looked for, except any that an order of spins or orbitals brings, so the crystal may be unstable against one.", "The values with spin–orbit coupling rest on a further run, with no atom moved. All the others leave it out. In our tests on ThN and ThTe, the coupling raised the formation energy by 0.01 eV per atom in our DFT code, but by 0.06 and 0.03 in VASP.", "The hull is built from a list of measured and predicted phases of these elements, in the same method. Most of those were relaxed by a learned potential and then loosely by DFT, which in a few left the potential's cell as it was.", "In our tests the cohesive energies of Th to Cm missed by up to 1 eV per atom.", "A label such as Na1 counts that element's sites, in the structure's order.", "The formation energy is relative to bcc Na, fcc Th, diamond Ge and orthorhombic S₈.", "Our list of phases has no other structure of this formula, so none was compared.", "Thorium has no stable isotope, so this crystal is radioactive.", "The gap in r²SCAN is typically 20 to 30% too narrow, by our tests."], "values": {"formation_energy_eV_per_atom": -1.443, "energy_above_hull_meV_per_atom": 94, "cohesive_energy_eV_per_atom": 4.42, "band_gap_eV": 1.88, "gap_is_direct": false, "least_direct_gap_eV": 2.13, "density_g_per_cm3": 4.26, "volume_Å3_per_atom": 23.33, "magnetic_order": "none", "formation_energy_with_spin_orbit_eV_per_atom": -1.442, "band_gap_with_spin_orbit_eV": 1.87, "least_direct_gap_with_spin_orbit_eV": 2.13, "dimensions_of_bonding": 3, "is_polar": false, "nearest_neighbours_Å": {"Th–S": 2.75, "Ge–S": 2.76, "Na–S": 2.92}, "neighbours": {"Na1": "6 S (2 at 2.92 and 4 at 2.96 Å) [NaS₆ octahedron, angles 87 to 93°]", "Na2": "6 S (2 at 2.93 and 4 at 2.94 Å) [NaS₆ octahedron, angles 87 to 93°]", "Th": "6 S (2 at 2.75 and 4 at 2.81 Å) [ThS₆ octahedron, angles 86 to 94°]", "Ge": "6 S (2 at 2.76 and 4 at 2.78 Å) [GeS₆ octahedron, angles 86 to 94°]", "S1": "1 Ge at 2.76 Å, 2 Th at 2.81 Å and 3 Na (1 at 2.92 and 2 at 2.94 Å)", "S2": "1 Th at 2.75 Å, 2 Ge at 2.78 Å and 3 Na (1 at 2.93 and 2 at 2.96 Å)"}, "lowest_mixture_of_other_formulas": [{"formula": "Na4Ge2S5", "space_group": "P-1", "share_of_atoms": 0.458, "formation_energy_eV_per_atom": -1.043, "structure_is_by_analogy": true}, {"formula": "ThS2", "space_group": "Fm-3m", "share_of_atoms": 0.25, "formation_energy_eV_per_atom": -2.315, "structure_is_from": "Alexandria"}, {"formula": "Na2ThS3", "space_group": "C2/m", "share_of_atoms": 0.25, "formation_energy_eV_per_atom": -1.919, "structure_is_by_analogy": true}, {"formula": "Ge", "share_of_atoms": 0.042}], "energy_above_that_mixture_meV_per_atom": 94}, "structure": {"cell": {"a": 6.968, "b": 4.078, "c": 6.951, "beta": 109.14}, "sites": [["Na", "1a", 0, 0, 0], ["Na", "1e", 0.5, 0.5, 0], ["Th", "1f", 0, 0.5, 0.5], ["Ge", "1g", 0.5, 0, 0.5], ["S", "2m", 0.2456, 0, 0.7314], ["S", "2n", 0.2574, 0.5, 0.2737]], "relaxed_in": "r²SCAN", "before_relaxation": {"source": "a calculated one from the Alexandria database", "space_group": "P2/m", "cell": {"a": 6.993, "b": 4.095, "c": 6.995, "beta": 109.02}, "sites": [["Na", "1a", 0, 0, 0], ["Na", "1e", 0.5, 0.5, 0], ["Th", "1f", 0, 0.5, 0.5], ["Ge", "1g", 0.5, 0, 0.5], ["S", "2m", 0.2437, 0, 0.7289], ["S", "2n", 0.2572, 0.5, 0.2756]]}}, "notes_on_the_results": {"notes": ["Through its 6 S, Na1 shares edges with 6 Na, 4 Th and 2 Ge, and corners with 6 Ge. Through its 6 S, Na2 shares edges with 6 Na, 2 Th and 4 Ge, and corners with 6 Th. Through its 6 S, Th shares edges with 6 Na, 2 Th and 4 Ge, and corners with 6 Na. Through its 6 S, Ge shares edges with 6 Na, 4 Th and 2 Ge, and corners with 6 Na.", "The ThS₂ in the mixture lies 13 meV per atom below a measured form, which is in space group Pnma (COD 7222862).", "No moments survive from a start with parallel spins.", "The band gap is indirect, from the zone-boundary point k = (0, 0.5, 0) to Γ. The least direct gap lies at the zone-boundary point k = (0.5, 0, −0.5). Here k is in the reciprocal axes of the conventional cell."]}, "run_times": {"relaxation_and_ground_state": ["The learned potential PET-MAD, first guess at the structure, which DFT may not use (8 atoms): 8 s on 4 vCPUs (AMD EPYC).", "Our DFT code, r²SCAN single point, 2 runs (8 atoms): 11 s (32 k-points) and 19 s (54 k-points, spin-polarised) on 4 vCPUs (Intel Xeon).", "Our DFT code, r²SCAN relaxation (8 atoms, 54 k-points, 6 steps): 19 s on 4 vCPUs (Intel Xeon).", "Our DFT code, r²SCAN relaxation (8 atoms, 224 k-points, 4 steps): 8 s on 16 vCPUs (Intel Xeon).", "Our DFT code, r²SCAN single point with band energies, 3 runs (8 atoms, 54 k-points): from 10 s (bands at 8 k-points) to 20 s (bands at 49 k-points) on 4 vCPUs (Intel Xeon), summing to 48 s.", "Our DFT code, r²SCAN+SOC single point with band energies (8 atoms, 32 k-points, bands at 13 k-points): 8 s on 16 vCPUs (Intel Xeon).", "Together these used 11 vCPU-minutes."]}}